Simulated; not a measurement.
{"subject": "InP with Si on 3.12% of the In sites (6.1×10²⁰ cm⁻³)", "series": ["Dopants on 3.12% of the In sites of InP (6.1×10²⁰ cm⁻³)", "Si on In in InP"], "host": {"name": "InP", "space_group": "F-43m", "conventional_vectors_ang": {"a": [5.886, 0.0, 0.0], "b": [0.0, 5.886, 0.0], "c": [0.0, 0.0, 5.886]}, "about": "Its lattice was relaxed beforehand in our DFT code, with r²SCAN+rVV10.", "conduction_edge_at": "Γ", "valence_edge_at": "Γ"}, "cell": {"about": "One neutral dopant in a periodic cell with the undoped lattice, so the dopants form an ordered array, all of them substitutional, with no pairs, clusters or compensating defects. It doesn't show whether so much can be dissolved, or how much of it would be active in a real sample. In particular, one neutral dopant can't form a negative DX centre by taking another's electron.", "formula": "In31P32Si", "nearest_dopants_apart_ang": 11.8, "vectors_ang": [[11.771, 0.0, 0.0], [0.0, 11.771, 0.0], [0.0, 0.0, 11.771]]}, "structure": {"method": "r²SCAN in VASP 6.6.1 (our patched build), on a k-mesh of 3×3×3, through Γ, with our own optimiser. PBEsol first relaxed 6 starts with no symmetry in a cell of 64 atoms: the dopant on its site, with its neighbours moved out or in, with a bond broken in either of two ways, and shaken. r²SCAN then relaxed the lowest few there, each with the symmetry that it nearly had, and the best once more with no symmetry and a bond stretched. A form with less symmetry is taken only if it's lower by about 0.03 eV. In r²SCAN, a dopant whose valence differs from the replaced atom's began with a moment, and unless one is given lost it, or was lower without it. A hybrid's own relaxation, which wasn't run, might trap a carrier that this leaves free.", "site": "In site, beside 4 P", "point_group": "-43m", "keeps_the_site's_symmetry": true, "dopant's_move_ang": 0.0, "bonds_ang": ["P 2.310", "P 2.310", "P 2.310", "P 2.310"], "the_replaced_atom's_bonds_ang": ["P 2.549", "P 2.549", "P 2.549", "P 2.549"], "atoms_near_the_dopant_ang": ["Si 0.000 0.000 0.000", "P 1.333 1.333 1.333", "P 1.333 -1.333 -1.333", "P -1.333 1.333 -1.333", "P -1.333 -1.333 1.333", "In -0.016 2.909 2.909", "In 0.016 2.909 -2.909", "In 0.016 -2.909 2.909", "In -0.016 -2.909 -2.909", "In 2.909 -0.016 2.909", "In 2.909 0.016 -2.909", "In 2.909 2.909 -0.016", "In 2.909 -2.909 0.016", "In -2.909 0.016 2.909", "In -2.909 -0.016 -2.909", "In -2.909 2.909 0.016", "In -2.909 -2.909 -0.016"]}, "lattice_strain": {"method": "r²SCAN in VASP 6.6.1 (our patched build): the doped cell's stress, less the undoped cell's and corrected for the plane waves' cutoff and the forces left on its atoms, over the host's stiffness. This is the strain that would free the cell, to first order, averaged over the dopant's orientations. It includes the free carriers' own effect. The bands below are at the undoped lattice, and the gap's further change is the undoped host's under this strain, in r²SCAN.", "known_error": "Against measured lattices, for 17 dopants in Si, Ge, diamond, GaAs, GaSb and two oxides, the median error in the strain over the dopants' density was 0.25 Å³, or 9%, with every sign right, which passed our check. In those oxides, Nb's in SrTiO₃ was 1% too large, and Sn's in In₂O₃ 37% too small. It has no layered host. ", "mean_linear_strain_percent": -0.178, "linear_strain_over_the_dopants'_density_ang3": -2.9, "gap's_further_change_eV": 0.031}, "bands": {"method": "Each method is a self-consistent run in VASP 6.6.1 (our patched build) on the structure above, with a Gaussian smearing of 0.08 eV and no spin–orbit coupling. Our own script unfolds its orbitals by projecting them on the host's Bloch states. A doped cell's band edge is where most of the weight of the host's edge state has gone, so the dopant's own states may lie in the gap beyond it. Where the dopant splits degenerate states, an edge or valley is the mean of those that fold onto one k-point of the cell. Changes are from the same cell with no dopant, and an edge's own shift is against the mean potential at the cores of the host's atoms beyond the dopant's neighbours. A share on an atom is that of the weight within all the atoms' spheres. Carriers count as free where over half of their orbital (or 35%, if that gives a whole number of them) lies on the host's few states nearest the edge, or nearly all on its nearest dozen, and the edge itself holds some. Two filled orbitals that share one such state evenly count as one. The plane waves reach 330 eV, with the PAW files In_d_GW, P_GW and Si_GW. The undoped host's Fermi surface for that many carriers comes from fine k-meshes of its primitive cell, in the same method, at 0 K, and gives the rigid bands' values. The unfolded band's shift and slope at 4 pairs of k-points then give the values with the dopant, and those with the same carriers in a uniform background in its place. Those points lie away from the array's Bragg planes, on HSE06's surface for the nearest of 0.5, 1, 2 or 3 carriers in the cell. An ordered array also slows an orbital just by mixing in the host's states that it folds nearby, as a random alloy wouldn't. So the slope is divided by that which the same mixture of up to 14 of the nearest would have in the rigid bands. The Fermi level and the edges keep the array's repulsion between those states, except among nearly level ones, whose mean is taken. The optical mass is ne²/ε₀ωp², with ωp unscreened, so a measured plasma edge lies lower by about √ε∞. It has no enhancement by phonons. None of these functionals has the carriers' dynamical screening, which narrows a real doped crystal's gap, and only the hybrid has part of their exchange. The absorption edge is the lowest vertical transition that the carriers don't block, whether or not it's allowed, with no excitons or band tails. The band that holds no carriers is taken to shift as its edge does. The array folds host states near the conduction edge onto each other, and the dopant's self-consistent potential mixes them. The scattering potential is the root-mean-square matrix element between those that first become nearly level, about 0.90 eV from the edge and 0.93 Å⁻¹ apart, times the cell's volume. Where a second band is nearly level at the same wavevector, the mean includes the element with it too, which may be zero by symmetry. In the Born approximation the rate of scattering between them goes as its square. It isn't a mobility, and says nothing of scattering between other states. It's left out where the dopant mixes them strongly with further levels.", "known_error": "The masses missed our check against measured plasma energies: for 10 pairs of host and dopant, HSE06's median error was 32%, and the meta-GGAs' 19 to 34%. In HSE06, Mo in In₂O₃ got no mass, and counts as a miss. P in Ge was within 1%, Sn in In₂O₃ about 10% too light, C in GaAs 45% too heavy, and Nb in SrTiO₃ 65% too light. Two labs' masses for Al in ZnO themselves differ by a factor of 1.8. The rise of the absorption edge, or of the Fermi level over the valence edge, missed our check: for 10 donors in oxides and GaN, HSE06's was always above the measured one, by a median of 0.24 eV, or 82%, and the meta-GGAs' by 0.23 to 0.29 eV. It had the right order in 39 of the 41 pairs of one lab's samples that differ by over 0.05 eV. The gap's narrowing by carriers missed our check: for Si in β-Ga₂O₃ and Zn in GaAs, HSE06 gave only about 12% of that inferred from measurements, and the meta-GGAs about 5%. In our tests on F in ZnO and Al in Si, a cutoff of 620 eV with finer grids moved the meta-GGAs' change of gap, Fermi level and mass by at most 1%. For Al in 54 atoms of Si, a finer k-mesh moved HSE06's by 3%, 1% and under 1%. The array's shape matters. For 147 dopants in two shapes of cell, scaled to one concentration, r²SCAN's change of gap differed by a median of 0.012 eV (28% of it), and for one in ten by over 0.04 eV, or more than its own size. Between two shapes of cell, for 120 donors and acceptors in r²SCAN, the dopant's effect on the Fermi level differed by a median of 0.006 eV (2% of its depth), and for one in ten by over 0.04 eV (9%). Its effect on the mass differed by under 4% of the mass for nine in ten. ", "HSE06, a screened hybrid": {"k_mesh": "2×2×2, shifted off Γ", "spin": "It was run without spin.", "outcome": "Each dopant gives 1 free electron to the host's conduction band, or 6.1×10²⁰ cm⁻³.", "undoped_gap_eV": 1.393, "gap_change_eV": -0.098, "conduction_edge": {"shift_eV": -0.157, "weight_kept_percent": 91, "on_the_dopant_percent": 2.9}, "valence_edge": {"shift_eV": -0.059, "weight_kept_percent": 97, "on_the_dopant_percent": 0.3}, "free_electrons": {"undoped_in_a_uniform_background": {"gap_change_eV": -0.034, "absorption_edge's_rise_eV": 1.034, "optical_mass_in_electron_masses": 0.264, "unscreened_plasma_energy_eV": 1.79}, "undoped_with_rigid_bands": {"absorption_edge's_rise_eV": 1.057, "optical_mass_in_electron_masses": 0.266, "unscreened_plasma_energy_eV": 1.78, "states_at_the_fermi_level_per_eV_cm3": 3.7e+21}}, "band_at_the_fermi_surface": {"slope_over_the_undoped_band's": 0.95, "at_each_pair_of_k_points": [0.93, 0.95, 0.89, 0.99], "with_only_the_seven_nearest_put_down_to_the_array": 0.94, "with_the_array's_own_slowing": 0.93, "weight_kept_percent": 91, "on_the_dopant_percent": 3.2, "mostly_in_its_shell": "s", "on_the_replaced_atom_when_undoped_percent": 1.8}, "scattering_potential_for_electrons_eV_ang3": 210.0, "notes": ["The dopant's effect on the Fermi level's depth is uncertain, as another method's note shows."]}, "r²SCAN, a meta-GGA": {"k_mesh": "6×6×6, shifted off Γ", "spin": "It was run without spin.", "outcome": "Each dopant gives 1 free electron to the host's conduction band, or 6.1×10²⁰ cm⁻³.", "gap_change_eV": -0.071, "conduction_edge": {"shift_eV": -0.131, "weight_kept_percent": 91, "on_the_dopant_percent": 2.8, "split_between": [{"shift_eV": -0.131, "weight_percent": 91}, {"shift_eV": 0.534, "weight_percent": 7}]}, "valence_edge": {"shift_eV": -0.06, "weight_kept_percent": 96, "on_the_dopant_percent": 0.3}, "free_electrons": {"undoped_in_a_uniform_background": {"gap_change_eV": -0.01, "absorption_edge's_rise_eV": 0.979, "optical_mass_in_electron_masses": 0.268, "unscreened_plasma_energy_eV": 1.78}, "undoped_with_rigid_bands": {"absorption_edge's_rise_eV": 0.99, "optical_mass_in_electron_masses": 0.269, "unscreened_plasma_energy_eV": 1.77, "states_at_the_fermi_level_per_eV_cm3": 3.7e+21}, "rigid_bands'_change_with_spin_orbit_coupling": {"fermi_level's_depth_eV": -0.003, "optical_mass_percent": 1}}, "band_at_the_fermi_surface": {"slope_over_the_undoped_band's": 0.94, "at_each_pair_of_k_points": [0.9, 0.95, 0.92, 0.97], "with_only_the_seven_nearest_put_down_to_the_array": 0.94, "with_the_array's_own_slowing": 0.93, "weight_kept_percent": 91, "on_the_dopant_percent": 3.2, "mostly_in_its_shell": "s", "on_the_replaced_atom_when_undoped_percent": 1.9}, "scattering_potential_for_electrons_eV_ang3": 200.0, "notes": ["The dopant's effect on the Fermi level's depth is uncertain. Against the uniform background it's +0.02 eV by the sampled k-points, but -0.05 eV by the two cells' own k-meshes, of a depth of 0.94 eV."]}, "TASK, a meta-GGA made for band gaps": {"k_mesh": "6×6×6, shifted off Γ", "spin": "It was run without spin.", "outcome": "Each dopant gives 1 free electron to the host's conduction band, or 6.1×10²⁰ cm⁻³.", "gap_change_eV": -0.1, "conduction_edge": {"shift_eV": -0.162, "weight_kept_percent": 87, "on_the_dopant_percent": 3.9, "split_between": [{"shift_eV": -0.162, "weight_percent": 86}, {"shift_eV": 0.375, "weight_percent": 11}]}, "valence_edge": {"shift_eV": -0.062, "weight_kept_percent": 96, "on_the_dopant_percent": 0.3}, "free_electrons": {"undoped_in_a_uniform_background": {"gap_change_eV": -0.022, "absorption_edge's_rise_eV": 0.783, "optical_mass_in_electron_masses": 0.279, "unscreened_plasma_energy_eV": 1.74}, "undoped_with_rigid_bands": {"absorption_edge's_rise_eV": 0.802, "optical_mass_in_electron_masses": 0.281, "unscreened_plasma_energy_eV": 1.74, "states_at_the_fermi_level_per_eV_cm3": 4e+21}}, "band_at_the_fermi_surface": {"slope_over_the_undoped_band's": 0.91, "at_each_pair_of_k_points": [0.99, 0.82, 0.93], "with_only_the_seven_nearest_put_down_to_the_array": 0.9, "with_the_array's_own_slowing": 0.8, "weight_kept_percent": 90, "on_the_dopant_percent": 4.1, "mostly_in_its_shell": "s", "on_the_replaced_atom_when_undoped_percent": 1.7}, "scattering_potential_for_electrons_eV_ang3": 210.0, "notes": ["At some of the sampled k-points the unfolded band isn't well defined, and the values rest on the others.", "The dopant's effect on the Fermi level's depth is uncertain. Against the uniform background it's +0.03 eV by the sampled k-points, but -0.05 eV by the two cells' own k-meshes, of a depth of 0.77 eV."]}, "LAK, a meta-GGA made for gaps and bonding": {"k_mesh": "6×6×6, shifted off Γ", "spin": "It was run without spin.", "outcome": "Each dopant gives 1 free electron to the host's conduction band, or 6.1×10²⁰ cm⁻³.", "gap_change_eV": -0.097, "conduction_edge": {"shift_eV": -0.152, "weight_kept_percent": 87, "on_the_dopant_percent": 3.7, "split_between": [{"shift_eV": -0.152, "weight_percent": 87}, {"shift_eV": 0.441, "weight_percent": 11}]}, "valence_edge": {"shift_eV": -0.056, "weight_kept_percent": 96, "on_the_dopant_percent": 0.3}, "free_electrons": {"undoped_in_a_uniform_background": {"gap_change_eV": -0.005, "absorption_edge's_rise_eV": 0.879, "optical_mass_in_electron_masses": 0.29, "unscreened_plasma_energy_eV": 1.71}, "undoped_with_rigid_bands": {"absorption_edge's_rise_eV": 0.887, "optical_mass_in_electron_masses": 0.291, "unscreened_plasma_energy_eV": 1.7, "states_at_the_fermi_level_per_eV_cm3": 5.2e+21}}, "scattering_potential_for_electrons_eV_ang3": 220.0, "notes": ["We couldn't follow the unfolded band at the sampled k-points, where the dopant mixes strongly with it or another band crosses it, so it's given no Fermi level or mass."]}}, "run_times": ["PBEsol relaxation of a doped cell in VASP, 6 runs (64 atoms): 303 to 461 s each on 8 vCPUs (AMD EPYC, Intel Xeon).", "r²SCAN relaxation of a doped cell in VASP, 3 runs (64 atoms): 1,016 to 2,789 s each on 32 vCPUs (AMD EPYC).", "r²SCAN bands of the doped cell in VASP (64 atoms): 1,132 s on 32 vCPUs (AMD EPYC).", "r²SCAN stress of the doped cell in VASP (64 atoms): 995 s on 32 vCPUs (AMD EPYC).", "r²SCAN stress of the undoped cell in VASP (64 atoms): 1,333 s on 32 vCPUs (AMD EPYC).", "r²SCAN bands of the undoped cell in VASP (64 atoms): 1,110 s on 32 vCPUs (AMD EPYC).", "r²SCAN bands of the undoped cell with carriers in a uniform background in VASP (64 atoms): 1,107 s on 32 vCPUs (AMD EPYC).", "TASK bands of the doped cell in VASP (64 atoms): 1,063 s on 32 vCPUs (AMD EPYC).", "TASK bands of the undoped cell in VASP (64 atoms): 1,050 s on 32 vCPUs (AMD EPYC).", "TASK bands of the undoped cell with carriers in a uniform background in VASP (64 atoms): 1,310 s on 32 vCPUs (AMD EPYC).", "LAK bands of the doped cell in VASP (64 atoms): 1,476 s on 32 vCPUs (AMD EPYC).", "LAK bands of the undoped cell in VASP (64 atoms): 1,338 s on 32 vCPUs (AMD EPYC).", "LAK bands of the undoped cell with carriers in a uniform background in VASP (64 atoms): 945 s on 32 vCPUs (AMD EPYC).", "HSE06 bands of the doped cell in VASP (64 atoms): 4,904 s on 32 vCPUs (Intel Xeon).", "HSE06 bands of the undoped cell in VASP (64 atoms): 7,605 s on 32 vCPUs (AMD EPYC).", "HSE06 bands of the undoped cell with carriers in a uniform background in VASP (64 atoms): 8,389 s on 32 vCPUs (AMD EPYC)."]}